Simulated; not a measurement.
{"formula": "TlBiBr4", "space_group": "C2/c", "property": "relaxed structure and formation energy", "method": {"name": "r²SCAN+rVV10", "program": "dft", "known_error": "On compounds with a large volume per atom in our tests, it missed measured formation enthalpies by 0.06 eV per atom and volumes by 1.7% on average."}, "notes": ["A learned potential took the relaxation's first steps, and DFT finished it. No distortion of lower symmetry was looked for, except any that an order of spins or orbitals brings, so the crystal may be unstable against one.", "The values with spin–orbit coupling rest on a further run, with no atom moved. All the others leave it out. In our tests on four compounds of Pb, formation energies lay 0.12 eV per atom below measured enthalpies on average without the coupling, and 0.03 below with it.", "The hull is built from a list of measured and predicted phases of these elements, in the same method. Most of those were relaxed by a learned potential and then loosely by DFT, which in a few left the potential's cell as it was.", "Without spin–orbit coupling, which lowers free atoms of Tl, Pb, Bi and Po, the cohesive energy is too high.", "A label such as Br1 counts that element's sites, in the structure's order.", "The formation energy is relative to hcp Tl, rhombohedral Bi and solid Br₂.", "Our list of phases has no other structure of this formula, so none was compared.", "Without spin–orbit coupling, the gap in r²SCAN+rVV10 of a compound of Pb, Bi or Po can be far wider than the real one, as it is in PbTe and Bi₂Te₃.", "With spin–orbit coupling a gap in r²SCAN+rVV10 is usually too narrow, so it needn't be nearer the real one than the gap without."], "structure": {"cell": {"a": 7.901, "b": 18.714, "c": 6.745, "beta": 116.25}, "sites": [["Tl", "4e", 0, 0.1911, 0.25], ["Bi", "4e", 0, 0.4311, 0.25], ["Br", "8f", 0.2355, 0.4495, 0.715], ["Br", "8f", 0.2361, 0.3288, 0.2042]], "relaxed_in": "r²SCAN+rVV10", "before_relaxation": {"source": "a calculated one from the Alexandria database", "space_group": "C2/c", "cell": {"a": 9.287, "b": 18.031, "c": 7.409, "beta": 119.05}, "sites": [["Tl", "4e", 0, 0.1802, 0.25], ["Bi", "4e", 0, 0.4337, 0.25], ["Br", "8f", 0.2013, 0.4451, 0.6957], ["Br", "8f", 0.2121, 0.3262, 0.2372]]}}, "values": {"formation_energy_eV_per_atom": -0.836, "energy_above_hull_meV_per_atom": 52, "cohesive_energy_eV_per_atom": 2.64, "band_gap_eV": 2.97, "gap_is_direct": false, "least_direct_gap_eV": 3.08, "density_g_per_cm3": 5.44, "volume_Å3_per_atom": 37.27, "magnetic_order": "none", "formation_energy_with_spin_orbit_eV_per_atom": -0.745, "band_gap_with_spin_orbit_eV": 2.15, "least_direct_gap_with_spin_orbit_eV": 2.26, "dimensions_of_bonding": 3, "is_polar": false, "nearest_neighbours_Å": {"Bi–Br": 2.78, "Tl–Br": 3.27}, "neighbours": {"Tl": "6 Br (2 at 3.27, 2 at 3.30 and 2 at 3.35 Å) [TlBr₆ octahedron, angles 74 to 105°]", "Bi": "6 Br (2 at 2.78, 2 at 2.87 and 2 at 2.98 Å) [BiBr₆ octahedron, angles 83 to 96°]", "Br1": "2 Bi at 2.87 and 2.98 Å (93° apart) and 1 Tl at 3.30 Å", "Br2": "1 Bi at 2.78 Å and 2 Tl at 3.27 and 3.35 Å"}, "lowest_mixture_of_other_formulas": [{"formula": "Tl2BiBr5", "space_group": "Pnma", "share_of_atoms": 0.667, "formation_energy_eV_per_atom": -0.925, "structure_is_by_analogy": true}, {"formula": "BiBr3", "space_group": "C2/m", "share_of_atoms": 0.333, "formation_energy_eV_per_atom": -0.814, "structure_is_from": "the Materials Project"}], "energy_above_that_mixture_meV_per_atom": 52}, "notes_on_the_results": {"notes": ["No moments survive from a start with parallel spins.", "The band gap is indirect, from Γ to the zone-boundary point k = (0, 1, 0). The least direct gap lies at the zone-boundary point k = (0, 1, 0). Here k is in the reciprocal axes of the conventional cell."]}, "run_times": {"relaxation_and_ground_state": ["The learned potential PET-MAD, first guess at the structure, which DFT may not use (12 atoms): 18 s on 4 vCPUs (AMD EPYC).", "r²SCAN+rVV10 single point, 2 runs (12 atoms): 30 s (20 k-points) and 1.7 min (24 k-points, spin-polarised) on 4 vCPUs.", "r²SCAN+rVV10 relaxation, 3 runs (12 atoms): from 31 s (24 k-points, 2 steps) to 4.5 min (24 k-points, 22 steps) on 16 vCPUs, summing to 5.5 min.", "r²SCAN+rVV10 single point with band energies, 2 runs (12 atoms, 24 k-points): 15 s (bands at 21 k-points) and 26 s (bands at 81 k-points) on 16 vCPUs (AMD EPYC).", "r²SCAN+rVV10+SOC single point with band energies, 2 runs (12 atoms, 20 k-points): 62 s (bands at 10 k-points) and 5.9 min (with a search for the band edges) on 16 vCPUs.", "Together these used 3.7 vCPU-hours."]}}